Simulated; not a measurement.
{"formula": "Ba3CoN3", "space_group": "P6_3/m", "property": "electric field gradients and quadrupole couplings", "method": {"name": "r²SCAN", "program": "dft", "known_error": "In our tests on 74 crystals, none a known magnet or with a U, 83 quadrupole couplings lay typically 10% from the measured ones, but small ones can be far off, and in four salts with nearly degenerate d orbitals Fe's Mössbauer splittings were mostly 1.6 to 3 times too large."}, "notes": ["The gradients are for atoms at rest. Vzz is the tensor's principal value of largest size. A coupling is the size of eQVzz/h, for the isotope's tabulated quadrupole moment Q (Stone, IAEA, INDC(NDS)-0833, 2021).", "The gradients are those of the magnetic state, whose order, uneven filling of the orbitals or slight distortion can give a site a gradient or an asymmetry that the structure's symmetry forbids. Where it makes a site's atoms differ, the largest is given. An NQR line leaves out the hyperfine field of that order, which would split it.", "The remaining notes are on the crystal's structure and ground state.", "r²SCAN can give a metal moments that are too large, or that the real one lacks, and can choose the wrong order."], "caution": "Some of these results are doubtful; see the notes after them.", "structure": {"cell": {"a": 8.213, "c": 5.464}, "sites": [["Ba", "6h", 0.3644, 0.0697, 0.25], ["Co", "2c", "1/3", "2/3", 0.25], ["N", "6h", 0.126, 0.6858, 0.25]], "relaxed_in": "r²SCAN", "starting_structure": "a calculated one from the Materials Project"}, "values": {"sites": {"Ba": {"Vzz_1e21_V_per_m2": 13.9, "asymmetry": 0.15, "isotope": "137Ba", "quadrupole_coupling_size_MHz": 79.2, "highest_NQR_line_MHz": 39.8}, "Co": {"Vzz_1e21_V_per_m2": 7.0, "asymmetry": 0.0, "Vzz_axis": "along c", "isotope": "59Co", "quadrupole_coupling_size_MHz": 71.1, "highest_NQR_line_MHz": 15.2}, "N": {"Vzz_1e21_V_per_m2": -1.26, "asymmetry": 0.73, "isotope": "14N", "quadrupole_coupling_size_MHz": 0.62, "highest_NQR_line_MHz": 0.578}}}, "ground_state": {"method": "r²SCAN", "program": "dft", "energy_above_hull_meV_per_atom": 0, "magnetic_order": "antiferromagnetic"}, "notes_on_the_results": {"notes": ["By Löwdin's projections, Co's d orbitals hold 7.33 electrons, and dxy + dx²−y² − (dxz + dyz)/2 − dz² is −0.41, with z along the axis of Vzz. These counts move charge from anions to cations, so they compare only between sites with like neighbours, and to about 0.03 electron. A positive imbalance makes Vzz more positive, but uneven p orbitals, which aren't counted, often outweigh it.", "At Ba and N, a coarser mesh of k-points may change the gradient by up to a quarter, or by 0.04 × 10²¹ V/m² where it is small.", "The remaining notes are on the crystal's structure and ground state.", "A non-collinear magnetic order, of which none was calculated, is likely to be lower.", "The ground state's bands, in r²SCAN, touch or overlap only slightly, and that functional can close a real gap."]}, "run_times": {"this_property": ["r²SCAN single point with electric field gradients, 2 runs (28 atoms, spin-polarised): 36 s (81 k-points) and 58 s (192 k-points) on 16 vCPUs (AMD EPYC).", "r²SCAN single point (28 atoms, 144 k-points, spin-polarised): 57 s on 16 vCPUs (AMD EPYC).", "Together these used 40 vCPU-minutes."]}}